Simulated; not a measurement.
{"formula": "Hf0.1Zr0.9S3", "space_group": "P2_1/m", "property": "random alloy", "of": {"alloy": "Hf1-xZrxS3", "x": 0.9}, "method": {"name": "r²SCAN+rVV10 on a special quasirandom cell of 120 atoms, at 0 K and without the entropy of mixing; the gap is HSE06's without spin–orbit coupling, self-consistent on one k-point, plus what a dense mesh adds in the end members, and with degenerate band edges averaged", "program": "The DFT code, and icet 4.0 for the arrangement", "known_error": "In our tests on 150 semiconductors to which it gave 1 to 4 eV, HSE06 missed the measured gap by 0.3 eV on average, and was up to about 1 eV too narrow in ionic ones."}, "notes": ["In our tests two codes' mixing energies differed by up to 1.3 meV per atom, which here would be 0.06 eV in the interaction parameter.", "The cell holds only 3 Hf atoms, so it is a rough stand-in for a random alloy, above all for the bowing.", "The distances are means over each shared site's 8 nearest atoms.", "Coordinates of k are in the reciprocal axes of the conventional cell."], "values": {"band_gap_eV": 1.97, "band_gap_with_spin_orbit_eV": 1.97, "gap_type": "indirect", "valence_top_at": "near k = (0.2, 0, −0.05)", "conduction_bottom_at": "zone-boundary point k = (0, 0, 0.5)", "least_direct_gap_eV": 2.05, "gaps_to_the_conduction_edge_at_other_points_eV": {"Γ": 2.03, "zone-boundary point k = (0.5, 0, 0)": 2.43}, "bowing_at_this_x_eV": 0.04, "end_members_gaps_in_this_structure_eV": {"HfS3": 1.97, "ZrS3": 1.98}, "mixing_energy_meV_per_atom": 0.0, "interaction_parameter_eV_per_shared_site": 0.002, "formation_energy_eV_per_atom": -1.434, "density_g_per_cm3": 3.9, "volume_Å3_per_atom": 20.89, "volume_above_vegards_law_percent": 0.1, "mean_nearest_neighbour_distances_Å": {"Hf–S": 2.62, "Zr–S": 2.64}}, "structure": {"cell": {"a": 5.144, "b": 3.633, "c": 9.018, "beta": 97.43}, "sites": [[{"Hf": 0.1, "Zr": 0.9}, "2e", 0.2152, 0.25, 0.3454], ["S", "2e", 0.0279, 0.25, 0.8281], ["S", "2e", 0.6263, 0.25, 0.8313], ["S", "2e", 0.7374, 0.25, 0.4457]], "relaxed_in": "r²SCAN+rVV10", "starting_structure": "one between the relaxed HfS3 and ZrS3, both begun in the structure of HfS3, which is a calculated one from the Materials Project"}, "ground_state": {"method": "r²SCAN+rVV10", "program": "dft", "energy_above_hull_meV_per_atom": 0}, "notes_on_the_results": {"notes": ["The structure is the supercell's average, in HfS3's symmetry, and the atoms lie up to 0.03 Å from its sites. A learned potential took the relaxation's first steps, and DFT finished it.", "The formation energy is relative to ω-Zr (lower in r²SCAN+rVV10 than its usual form), hcp Hf and orthorhombic S₈."]}, "run_times": {"this_property": ["r²SCAN+rVV10 single point, 2 runs (8 atoms): 5 s (40 k-points) and 16 s (60 k-points, spin-polarised) on 4 vCPUs.", "r²SCAN+rVV10 relaxation, 2 runs (8 atoms): 10 s (60 k-points, 7 steps) and 31 s (252 k-points, 4 steps) on 4 vCPUs (Intel Xeon).", "r²SCAN+rVV10 single point with band energies (8 atoms, 60 k-points, bands at 126 k-points): 14 s on 16 vCPUs (Intel Xeon).", "r²SCAN+rVV10 single point with band energies, 2 runs (8 atoms, 60 k-points): 8 s (bands at 32 k-points) and 17 s (bands at 11 k-points) on 4 vCPUs.", "r²SCAN+rVV10+SOC single point with band energies (8 atoms, 40 k-points, bands at 12 k-points): 23 s on 4 vCPUs (Intel Xeon Platinum 8488C).", "The learned potential PET-MAD, first guess at the structure, which DFT may not use (8 atoms): 11 s on 4 vCPUs (AMD EPYC).", "r²SCAN+rVV10 single point, 3 runs (8 atoms): from 5 s (120 k-points) to 7 s (60 k-points, spin-polarised) on 4 vCPUs (AMD EPYC), summing to 18 s.", "r²SCAN+rVV10 relaxation (8 atoms, 60 k-points, 8 steps): 9 s on 4 vCPUs (AMD EPYC).", "r²SCAN+rVV10 relaxation, 2 runs: 6 s (8 atoms, 210 k-points, 3 steps) and 3.6 min (120 atoms, 2×2×2 k-mesh, 7 steps) on 16 vCPUs.", "r²SCAN+rVV10 single point with band energies, 2 runs: 3 s (8 atoms, 60 k-points, bands at 125 k-points) and 19 s (120 atoms, 1 k-point, bands at 4 k-points) on 16 vCPUs (AMD EPYC).", "r²SCAN+rVV10 single point with band energies, 4 runs (8 atoms): from 3 s (60 k-points, bands at 10 k-points) to 4 s (60 k-points, bands at 38 k-points) on 4 vCPUs (AMD EPYC), summing to 13 s.", "The learned potential PET-MAD, relaxations of the shaken end members, with the choice of their supercell (120 atoms): 53 s on 4 vCPUs (AMD EPYC).", "HSE06 single point with band energies, 4 runs (8 atoms, bands at 5 k-points): from 10 s to 30 s (both of those: 15 k-points) on 16 vCPUs, summing to 77 s.", "icet and the learned potential PET-MAD, search for a special quasirandom structure, and its relaxation to start DFT from (120 atoms): 41 s on 4 vCPUs (AMD EPYC).", "r²SCAN+rVV10+SOC single point with band energies, 2 runs (8 atoms, 15 k-points, bands at 5 k-points): 5 to 7 s each on 4 vCPUs (AMD EPYC).", "HSE06 single point with unfolded bands (120 atoms, 1 k-point, bands at 4 k-points): 33 min on 32 vCPUs (Intel Xeon).", "Together these used 19 vCPU-hours.", "Of these, the runs added for a random alloy's supercell (methods run: r²SCAN+rVV10, a learned potential, HSE06, r²SCAN+rVV10+SOC) used 19 vCPU-hours.", "A calculation may also rest on runs that weren't added for it.", "Its runs, timed or not, include those on its pure end members."]}}